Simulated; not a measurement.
{"title": "A matched pair for the selective deposition of TaN: TaCl₅, with BuSH as the inhibitor, on Cu(111) and on SiOCH", "precursor": "TaCl₅ [tantalum pentachloride]", "inhibitor": "BuSH [butanethiol]", "co-reactant": "NH₃ [ammonia]", "series": ["Selective deposition: each precursor, after BuSH [butanethiol], on two surfaces. The first is bare Cu(111), and the second is methylated amorphous SiO₂ (a model of SiOCH), with 2.8 Si–CH₃ and 1.4 OH per nm²"], "method": "Plane-wave PAW DFT, on periodic slabs. Learned potentials quenched any glass and proposed the poses and paths, and r²SCAN+rVV10 refined the lowest, so it gives the structures, bond lengths and charges. The other functionals' energies are single points on those structures, with hybrids only where the slab has a gap. A lower pose or path may exist, and only a few sorts of first reaction were searched. On a layer those were up to three sorts at what is left of the surface, and one attack on the inhibitor.", "known_errors": "Such calculations failed our test of whether they predict a measured selectivity. A kinetic rule, which we fixed beforehand, turned their energies into a call of growth on one surface, on the other, or with no selectivity. It was right for 22 of 50 published cases (44%), where always saying “no selectivity” is right for 25. Of the 25 selective cases it got 6 and had 3 backwards, and it called 9 of the other 25 selective. Where all the functionals agreed it was right for 19 of 38. On 24 further cases it got 11, as does that same guess. This tests the slabs, the energies and that rule together, and says nothing of any one energy's accuracy. The simpler comparisons of rates that are given here weren't tested themselves, and neither they nor the methods' agreement should be read as a forecast of whether or where a film grows. Each surface is one small, ideal patch, which is taken to stay as it is. A rate is that of the most reactive site that was found, however scarce, so a face with few such sites can seem as reactive as one with many. Steps, grain boundaries, dirt, later reactions, the precursor's decomposition in the gas and the growth of nuclei are left out, so a ratio of first steps' rates isn't a film's selectivity. This method's transition states missed our check against measurements: r²SCAN+rVV10 put 18 of 19, mostly of small molecules on silicon and metals, lower against the gas than experiments do, and was off by 0.38 eV on average (76% of their mean size, or 3.7 decades in a rate at 250 °C), and rev-vdW-DF2 by 0.30 eV (59%). A second check judged r²SCAN+rVV10's mean errors by pass marks that we fixed beforehand. Its measurements are mostly of small molecules, and its desorptions mostly of weakly bound ones, near 200 K. The 55 free-energy barriers to desorption from metals were 22% off, mostly too high, which passes, but is no better than guessing one value for all (rev-vdW-DF2 was 30% off, mostly too low, and misses). Without Au and Ag r²SCAN+rVV10's error is 32%, which would miss. The 31 on bare oxides and graphite were 18% off, which passes (rev-vdW-DF2 was 29% off, and misses). The 20 prefactors of desorption were 1.5 decades off, mostly too high, which only just passes, but is no better than guessing one value for all. The 16 free-energy barriers to a first reaction on metals were 26% off, mostly too low, which misses (rev-vdW-DF2 was 26% off, mostly too low, and misses). The 14 free-energy barriers to a layer's decomposition on metals were 51% off, mostly too high, which misses, and is no better than guessing one value for all (rev-vdW-DF2 was 50% off, and misses). The worst was four times too high, in a perfect layer that left its fragments no free site, and 3 more layers gave no value. The 10 chances that a precursor reacts at a collision were 4.2 decades off, too high in 8, which misses, and is no better than guessing one value for all (rev-vdW-DF2 was 4.0 decades off, too high in 8, and misses). About half of those references are our estimates from the dose that saturates a face, whereas the calculation is for its best site. The 12 chances that H₂ or CH₄ reacts at a collision with a metal were 1.6 decades off, too high in 12, which passes (rev-vdW-DF2 was 1.0 decades off, too high in 10, and passes). The 43 full layers' densities were 27% off, which misses. On metals the outcome was right for 42 of 43 molecules that react on heating, and 18 of 27 that leave whole, which misses. Another 5 of its slowest cases hadn't ended. No rate was checked for a precursor of Mo, Ru or Hf, on a native oxide, or for any precursor on a layer. The SiOCH slab may not be in its lowest form. ", "definitions": "Energies are electronic ones, in eV, with no zero-point term. A binding energy, a top and a reaction energy count from the surface and the molecule apart, and are negative where they lie lower. A reaction's top is its highest saddle, or what stands in for one, and its products may lie higher still. Its barrier is that top above the whole molecule's bound state, as it's given. No barrier was searched between that state and the gas or a path's start, so the desorption barrier is taken as the binding's size. A reaction's values are those of the site where its path was followed, and its product may lie lower at another. A table of the fastest reaction's rates takes each method's own fastest at each temperature. But on a layer each reaction's way in from the gas was followed too, and gives the top where it's the harder step. A layer's loss counts from the intact layer, with any co-reactant apart. It's that of one of the better-held molecules, so a weaker one may go sooner, and the last ones later. A method that has no value for it is given r²SCAN+rVV10's in the fates. Those and the uptakes are a freshly dosed layer's, before any co-reactant. A star marks what is bound to the surface, and ·H a molecule or ligand that has taken up a hydrogen.", "rates": {"about": "Rates are by transition-state theory, from each named method's energies on r²SCAN+rVV10's structures, with a value for each temperature. The spread is the range of the methods' logarithms. rev-vdW-DF2 and optB88-vdW are close kin, so their agreement shows little. Gases are ideal, with their translation, rigid rotation, symmetry number and spin. Calculated vibrations are r²SCAN+rVV10's harmonic ones, of the whole molecule and of the surface's light atoms that it engages. A small imaginary one counts as real, and any under 50 cm⁻¹ is raised to that. Vibrations from the clean face are r²SCAN+rVV10's harmonic ones for the same sort of state without the inhibitor, so they leave out any entropy that crowding takes. Estimated vibrations come from a rule of ours, which turns a gas's rigid motions into soft vibrations and is fitted to calculated ones, so their prefactors are only typical ones. On 919 calculated states, most of them outside that fit, it misses the free energy's thermal part by 12% on average (about 13-fold in a rate at 280 °C), and by far more with bulky ligands, so it's shifted to match a like calculated state where there is one. Every site is taken to cover 0.2 nm², to match the calculated one, to ignore its neighbours and to trap each molecule that strikes it while it's empty. Desorption follows from that by detailed balance. “At once” marks a constant over kT/h, about 10¹³ s⁻¹, where this theory fails and no spread is given. A reaction's rate is how fast an unreacted site is converted for good, if that were its only reaction. A product can fall back until its by-product leaves, or until a further step uses it up, which is assumed to take a second. Only the time that a site spends unreacted is counted, so a rate can exceed that step's. A layer's group that leaves as a molecule counts as lost only once it's in the gas. An H atom that splits off an arriving molecule on a metal is assumed not to return. The rate includes the wait for a molecule, so it can't exceed the collisions, and methods that all reach that limit may still differ on the barrier. Tunnelling, other conformers and a weakly bound molecule's free gliding are left out, so the spread isn't the whole error. These are single steps on an ideal face, and not rates of growth.", "celsius": [250, 400, 550], "pressures_Pa": {"precursor": 10, "inhibitor": 100, "co-reactant": 100}}, "surfaces": {"Cu(111)": {"is": "bare Cu(111)", "work_function_eV": {"r²SCAN+rVV10": 4.93}}, "SiOCH": {"is": "methylated amorphous SiO₂ (a model of SiOCH), with 2.8 Si–CH₃ and 1.4 OH per nm²", "note": "This is one patch of 1.5 nm² of one glass, whose sites differ from each other and from other patches'. It has strained small rings, and hollows about 5 Å deep. Its methyls are all on top, where a real low-k film also has them inside, and often pores.", "slab's_band_edges_from_the_vacuum_eV": {"r²SCAN+rVV10": {"highest_filled": -7.73, "lowest_empty": -1.43}, "HSE06-D3(BJ)": {"highest_filled": -8.57, "lowest_empty": -1.24}}}}, "precursor_on_the_clean_surfaces": {"Cu(111)": {"cell": "0.88 nm², 64 atoms before the gas, 4×4 k-points and 510 eV", "whole_molecule": {"held_by": "3 bonds between its Ta and the face's Cu and 6 bonds between its Cl and the face's Cu", "shortest_distances_Å": {"its Ta to the face's Cu": 2.52, "its Cl to the face's Cu": 2.42}, "its_most_stretched_bond": "Ta–Cl, by 10%", "bader_charge_of_the_bound_molecule_e": -0.6, "binding_energy_eV": {"r²SCAN+rVV10": -1.61, "rev-vdW-DF2": -0.98, "optB88-vdW": -1.0, "spread": "0.63 eV (39%)"}, "vibrations": "calculated", "desorption": {"log10_prefactor_per_second_at_400_C": 16.3, "log10_rate_constant_per_second": {"r²SCAN+rVV10": [2.1, 5.3, 7.3], "rev-vdW-DF2": [8.1, 10.0, 11.1], "optB88-vdW": [8.0, 9.9, 11.0], "spread": [6.0, 4.7, 3.8]}}}, "fastest_reaction_by_r²SCAN+rVV10_at_400_C": {"equation": "TaCl₅ → TaCl₄* + Cl*", "doubts": ["Some of these results are doubtful; see the notes after them."], "sort": "scission of its Ta–Cl bond", "lengths_at_its_top_Å": {"Ta–Cl, parting": 3.07}, "bader_charge_of_the_gas's_atoms_at_its_end_e": -0.82, "reaction_energy_eV": {"r²SCAN+rVV10": -2.05, "rev-vdW-DF2": -1.32, "optB88-vdW": -1.35, "spread": "0.73 eV (36%)"}, "vibrations": "calculated", "log10_prefactor_per_second_at_400_C": 12.4, "notes_on_the_results": {"doubts": ["By r²SCAN+rVV10 at 400 °C its product mostly falls back, so its rate rests on the assumed further step, and would be higher if that is quicker, as when its parts move apart on the metal or one of them desorbs.", "Its reaction energy is that of a lower form of the product, to which no way was calculated."]}}}, "SiOCH": {"cell": "1.45 nm², 109 atoms before the gas, 1×1 k-points and 540 eV", "whole_molecule": {"held_by": "1 bond between its Ta and the face's O and 1 hydrogen bond between its Cl and the face's H", "shortest_distances_Å": {"its Ta to the face's O": 2.27, "its Cl to the face's H": 2.46}, "bader_charge_of_the_bound_molecule_e": -0.05, "binding_energy_eV": {"r²SCAN+rVV10": -0.98, "rev-vdW-DF2": -0.8, "optB88-vdW": -1.02, "HSE06-D3(BJ)": -1.08, "ωB97M-V": -1.06, "spread": "0.28 eV (29%)"}, "vibrations": "calculated", "desorption": {"log10_prefactor_per_second_at_400_C": 17.3, "log10_rate_constant_per_second": {"r²SCAN+rVV10": [9.2, 11.0, 12.2], "rev-vdW-DF2": [10.9, 12.4, "at once"], "optB88-vdW": [8.9, 10.8, 12.0], "HSE06-D3(BJ)": [8.2, 10.3, 11.6], "ωB97M-V": [8.4, 10.4, 11.7], "spread": [2.7, 2.1, null]}}}, "fastest_reaction_by_r²SCAN+rVV10_at_400_C": {"equation": "O–H* + TaCl₅ → O–TaCl₄* + HCl", "sort": "exchange of its Cl with the face's O–H", "lengths_at_its_top_Å": {"O–H, parting": 1.34, "H–Cl, forming": 1.45, "Ta–O, forming": 2.02}, "reaction_energy_with_the_by_product_in_the_gas_eV": {"r²SCAN+rVV10": -0.38, "rev-vdW-DF2": -0.32, "optB88-vdW": -0.47, "HSE06-D3(BJ)": -0.54, "ωB97M-V": -0.5, "spread": "0.22 eV (58%)"}, "desorption_barrier_of_the_by_product_eV": {"r²SCAN+rVV10": 0.22, "rev-vdW-DF2": 0.15, "optB88-vdW": 0.23, "HSE06-D3(BJ)": 0.18, "ωB97M-V": 0.22, "spread": "0.08 eV (36%)"}, "vibrations": "calculated", "log10_prefactor_per_second_at_400_C": 12.8}}}, "inhibitor_on_the_clean_surfaces": {"Cu(111)": {"cell": "0.88 nm², 64 atoms before the gas, 4×4 k-points and 510 eV", "whole_molecule": {"held_by": "1 bond between its S and the face's Cu", "shortest_distances_Å": {"its S to the face's Cu": 2.34}, "bader_charge_of_the_bound_molecule_e": 0.05, "binding_energy_eV": {"r²SCAN+rVV10": -1.14, "rev-vdW-DF2": -0.9, "optB88-vdW": -1.0, "spread": "0.24 eV (21%)"}, "vibrations": "calculated", "desorption": {"log10_prefactor_per_second_at_400_C": 17.0, "log10_rate_constant_per_second": {"r²SCAN+rVV10": [7.0, 9.3, 10.7], "rev-vdW-DF2": [9.3, 11.1, 12.1], "optB88-vdW": [8.4, 10.4, 11.6], "spread": [2.3, 1.8, 1.4]}}}, "fastest_reaction_by_r²SCAN+rVV10_at_400_C": {"equation": "BuSH → SBu* + H*, by S–H scission", "doubts": ["Some of these results are doubtful; see the notes after them."], "sort": "scission of its S–H bond", "lengths_at_its_top_Å": {"S–H, parting": 1.67}, "bader_charge_of_the_gas's_atoms_at_its_end_e": -0.68, "reaction_energy_eV": {"r²SCAN+rVV10": -1.89, "rev-vdW-DF2": -1.42, "optB88-vdW": -1.44, "spread": "0.47 eV (25%)"}, "vibrations": "calculated", "log10_prefactor_per_second_at_400_C": 13.2, "notes_on_the_results": {"doubts": ["By r²SCAN+rVV10 at 400 °C its H could return within a second, so its rate holds only if that H is carried off.", "Its reaction energy is that of a lower form of the product, to which no way was calculated."]}}, "other_reactions": [{"equation": "BuSH → SH* + C₄H₉*", "doubts": ["Some of these results are doubtful; see the notes after them."], "r²SCAN+rVV10": {"reaction_energy_eV": -1.34}, "notes_on_the_results": {"doubts": ["At 400 °C its product mostly falls back.", "Its reaction energy is that of a lower form of the product, to which no way was calculated."]}}]}, "SiOCH": {"cell": "1.45 nm², 109 atoms before the gas, 1×1 k-points and 540 eV", "whole_molecule": {"held_by": "1 hydrogen bond between its S and the face's H and 1 hydrogen bond between its H and the face's O", "shortest_distances_Å": {"its S to the face's H": 2.22, "its H to the face's O": 2.27}, "bader_charge_of_the_bound_molecule_e": 0.06, "binding_energy_eV": {"r²SCAN+rVV10": -0.76, "rev-vdW-DF2": -0.75, "optB88-vdW": -0.96, "HSE06-D3(BJ)": -0.87, "ωB97M-V": -0.77, "spread": "0.21 eV (28%)"}, "vibrations": "calculated", "desorption": {"log10_prefactor_per_second_at_400_C": 16.7, "log10_rate_constant_per_second": {"r²SCAN+rVV10": [10.8, 12.1, 12.9], "rev-vdW-DF2": [10.8, 12.2, 13.0], "optB88-vdW": [8.8, 10.5, 11.6], "HSE06-D3(BJ)": [9.6, 11.2, 12.2], "ωB97M-V": [10.6, 12.0, 12.8], "spread": [2.0, 1.7, 1.4]}}}, "fastest_reaction_by_r²SCAN+rVV10_at_400_C": {"equation": "OH* + BuSH → SBu* + H₂O", "sort": "condensation of its S–H with the face's O–H group", "lengths_at_its_top_Å": {"S–H, parting": 1.76, "Si–O, parting": 1.8, "H–O, forming": 1.11, "Si–S, forming": 2.4}, "reaction_energy_with_the_by_product_in_the_gas_eV": {"r²SCAN+rVV10": 0.29, "rev-vdW-DF2": 0.25, "optB88-vdW": 0.14, "HSE06-D3(BJ)": 0.13, "ωB97M-V": 0.24, "spread": "0.16 eV (55%)"}, "desorption_barrier_of_the_by_product_eV": {"r²SCAN+rVV10": 0.32, "rev-vdW-DF2": 0.26, "optB88-vdW": 0.31, "HSE06-D3(BJ)": 0.26, "ωB97M-V": 0.28, "spread": "0.06 eV (19%)"}, "vibrations": "calculated and estimated", "log10_prefactor_per_second_at_400_C": 11.5}, "other_reactions": [{"equation": "BuSH → SBu* + H*, by S–H scission, opening one of the face's Si–O bonds", "r²SCAN+rVV10": {"reaction_energy_eV": -0.4}, "notes_on_the_results": {"doubts": ["At 400 °C its product mostly falls back."]}}]}}, "inhibitor_layers": {"Cu(111)": {"form": "a layer of C₄H₉S from BuSH, held by S–Cu bonds (BuSH → C₄H₉S* + ½ H₂)", "molecules_in_the_cell": 9, "molecules_per_nm2": 6.1, "height_Å": 7.9, "bonds_to_the_face": {"S–Cu": {"for_each_molecule": 3.0, "mean_Å": 2.31}}, "share_of_the_face_hidden_from_above": 0.97, "widest_opening_from_above_Å": 0.4, "widest_opening_with_one_missing_Å": 2.2, "energy_of_adding_the_first_eV": {"r²SCAN+rVV10": -1.59, "rev-vdW-DF2": -1.2, "optB88-vdW": -1.23, "spread": "0.39 eV (25%)"}, "loss_by_heat": {"equation": "C₄H₉S* → C₄H₉* + S*", "doubts": ["Some of these results are doubtful; see the notes after them."], "reaction_energy_eV": {"r²SCAN+rVV10": 1.39, "rev-vdW-DF2": 1.29, "optB88-vdW": 1.25, "spread": "0.14 eV (10%)"}, "vibrations": "calculated and estimated", "log10_rate_of_crossing_its_top_per_molecule_per_second": {"r²SCAN+rVV10": [-1.6, 1.6, 3.7], "rev-vdW-DF2": [-0.5, 2.5, 4.4], "optB88-vdW": [-0.3, 2.7, 4.6], "spread": [1.3, 1.1, 0.9]}, "notes_on_the_results": {"doubts": ["By r²SCAN+rVV10 at 400 °C its product mostly falls back, so its rate of crossing is an upper limit on its decomposing by this path.", "In C₄H₉S* → C₄H₉* + S* nothing was followed to the gas. Its products lie where the path ended, which may be far above their lowest places. So the molecule may decompose nearly as fast as it crosses that top."]}}, "loss_by_NH₃": {"equation": "C₄H₉S* + NH₃ → BuSH + NH₂*", "doubts": ["Some of these results are doubtful; see the notes after them."], "reaction_energy_with_the_by_product_in_the_gas_eV": {"r²SCAN+rVV10": 2.44, "rev-vdW-DF2": 2.21, "optB88-vdW": 2.37, "spread": "0.23 eV (9%)"}, "vibrations": "calculated", "log10_rate_per_molecule_per_second": {"r²SCAN+rVV10": [-15.4, -10.5, -7.8], "rev-vdW-DF2": [-13.3, -9.6, -7.5], "optB88-vdW": [-14.7, -10.0, -7.4], "spread": [2.1, 0.9, 0.4]}, "notes_on_the_results": {"doubts": ["A stretch of its way has no located saddle, and a higher one may lie there.", "This is of NH₃'s binding. No bound state of the whole molecule was found."]}}}, "SiOCH": {"no_layer": "No layer was built, since by r²SCAN+rVV10 the whole molecule leaves within a second even at 100 °C, and no reaction that was found would leave a lasting product within an hour at 1 kPa and up to 400 °C."}}, "precursor_on_a_full_layer": {"Cu(111)": {"note": "These take the layer as given, though r²SCAN+rVV10 doesn't show it to stay at 400 or 550 °C.", "cell": "1.48 nm², with 234 atoms in the slab and its layer, 2×2 k-points and a cutoff of 510 eV", "not_searched": ["The products of scission of its Ta–Cl bond didn't keep their bonds as DFT relaxed them."], "whole_molecule": {"held_by": "no bond or hydrogen bond, going by distances", "shortest_distances_Å": {"its Ta to an inhibitor's H": 2.75}, "height_of_its_Ta_above_the_undisturbed_layer's_highest_heavy_atom_Å": 3.5, "bader_charge_of_the_bound_molecule_e": -0.27, "binding_energy_eV": {"r²SCAN+rVV10": -0.52, "rev-vdW-DF2": -0.47, "optB88-vdW": -0.66, "spread": "0.19 eV (37%)"}, "vibrations": "estimated", "desorption": {"log10_rate_constant_per_second": {"r²SCAN+rVV10": ["at once", "at once", "at once"], "rev-vdW-DF2": ["at once", "at once", "at once"], "optB88-vdW": [11.7, 12.8, "at once"]}}}}}, "precursor_on_a_layer_with_one_molecule_missing": {"Cu(111)": {"note": "These take the layer as given, though r²SCAN+rVV10 doesn't show it to stay at 400 or 550 °C.", "cell": "1.48 nm², with 220 atoms in the slab and its layer, 2×2 k-points and a cutoff of 510 eV", "whole_molecule": {"held_by": "no bond or hydrogen bond, going by distances", "shortest_distances_Å": {"its Cl to an inhibitor's H": 2.8}, "height_of_its_Ta_above_the_undisturbed_layer's_highest_heavy_atom_Å": 1.6, "bader_charge_of_the_bound_molecule_e": -0.31, "binding_energy_eV": {"r²SCAN+rVV10": -0.75, "rev-vdW-DF2": -0.64, "optB88-vdW": -0.91, "spread": "0.27 eV (36%)"}, "vibrations": "estimated", "desorption": {"log10_prefactor_per_second_at_400_C": 16.7, "log10_rate_constant_per_second": {"r²SCAN+rVV10": [10.8, 12.1, 12.9], "rev-vdW-DF2": [11.9, 13.0, "at once"], "optB88-vdW": [9.3, 11.0, 12.0], "spread": [2.6, 2.0, null]}}}, "other_reactions": [{"equation": "TaCl₅ → TaCl₄* + Cl*", "r²SCAN+rVV10": {"reaction_energy_eV": 0.15}, "notes_on_the_results": {"doubts": ["At 400 °C its product mostly falls back."]}}]}}, "comparison": {"about": "These are calculated steps on ideal slabs, and no forecast of whether or where a film grows, even where the methods agree. A rule that we built on such steps called 22 of 50 published cases of selective deposition rightly (44%), where always saying “no selectivity” gets 25. What follows comes from the same states as the rates above. The precursor's uptake is how often an empty site gains it for at least a second. Where the bound molecule stays that long, every collision is assumed to count, less any that a calculated saddle before that state turns back. Otherwise it's the collisions times the chance of its likeliest reaction that leaves its central atom there. It has a range where a product can fall back or carry that atom off, or where the whole molecule, if it ignored its neighbours, would fill most sites but leaves within a second, as the further step that uses that state up takes a second or no time. Where r²SCAN+rVV10 has a by-product leave within that second, its calculated exit is the further step, and gives no range. By our own criterion the inhibitor stays where a lone molecule takes the layer's form within 100 s at 100 Pa, and then can't return to the gas within a second. A form that loses an H to a metal, or an acidic one to a bare metallic nitride's N or a metal's adsorbed O (whose hop to the metal is assumed), stays instead unless it's over 0.2 eV uphill in free energy, with that H adsorbed or gone as H₂ at 0.1 Pa, and always where we lack the H's energy. The layer is then taken to be complete, unless heat removes one of its molecules, or takes one over the top of a scission on a metal (other than a β hydrogen's), within a second, which may only thin it, and the precursor then has no rate. Nor has it where a form that wouldn't last crosses such a top, or loses one of two fragments other than H, sooner than it returns to the gas. Otherwise, where no form stays the surface is taken to be clean, though a few molecules may still break there, and where only another form does, whose layer wasn't calculated, the precursor has no rate. A layer is full by our own cut-off on what a further molecule gains, and a missing molecule's site is as it was before the inhibitor came. Further bonds, cross-links and reactions of a molecule's leftover ligands are left out, and only a few sorts of loss were searched. A form that has given off a by-product is assumed not to return, though on a hydroxylated oxide it might, by taking a neighbouring OH's proton.", "the_inhibitor's_fate": {"Cu(111)": {"r²SCAN+rVV10": ["stays", "may decompose", "thins or decomposes"], "rev-vdW-DF2": ["stays", "thins or decomposes", "thins or decomposes"], "optB88-vdW": ["stays", "thins or decomposes", "thins or decomposes"]}, "SiOCH": {"r²SCAN+rVV10": ["reacts too slowly to stay", "reacts too slowly to stay", "reacts too slowly to stay"], "rev-vdW-DF2": ["reacts too slowly to stay", "reacts too slowly to stay", "reacts too slowly to stay"], "optB88-vdW": ["reacts too slowly to stay", "reacts too slowly to stay", "reacts too slowly to stay"], "HSE06-D3(BJ)": ["reacts too slowly to stay", "reacts too slowly to stay", "reacts too slowly to stay"], "ωB97M-V": ["reacts too slowly to stay", "reacts too slowly to stay", "reacts too slowly to stay"]}}, "log10_of_the_precursor's_uptake_on_Cu(111)_over_that_on_SiOCH": {"without the inhibitor": {"r²SCAN+rVV10": [1.3, "-0.2 to 2.0", "-2.3 to 2.5"], "rev-vdW-DF2": ["-2.8 to 2.3", "-4.8 to 2.7", "-6.1 to 2.8"], "optB88-vdW": ["-4.2 to 0.6", "-6.0 to 1.3", "-7.1 to 1.6"], "spread": [5.5, 5.8, 4.8]}}, "at_400_C": {"the inhibitor": "By r²SCAN+rVV10, on Cu(111) the inhibitor may decompose, and on SiOCH it reacts too slowly to stay. On Cu(111) the layer's form lasts only if the H that it loses is carried off. On Cu(111) heat breaks up a better-held molecule of the layer in very roughly 10^-2 s (C₄H₉S* → C₄H₉* + S*, +1.4 eV), though its fragments lie so high, where its path ended, that they would nearly always rejoin. What that leaves can differ from the calculated gap.", "without the inhibitor": "By r²SCAN+rVV10, on Cu(111) the precursor is taken up by reacting (TaCl₅ → TaCl₄* + Cl*), at about 10^2 s⁻¹, or at about 10^4 s⁻¹ if that product, which can fall back, is used up at once. On SiOCH the precursor is taken up by reacting (O–H* + TaCl₅ → O–TaCl₄* + HCl), at about 10^2 s⁻¹. Its calculated uptake is left undecided between the two by all 3 methods. It's over 1 s⁻¹ on both by r²SCAN+rVV10."}}, "run_times": {"about": "Measured hours of all the calculations that this pair draws on, most of which other records share. A card is a GPU.", "programs": ["dft", "dft", "PET-MAD-S 1.6.0", "simple-dftd3 1.7"], "r²SCAN+rVV10": {"core_hours": 1229.11}, "rev-vdW-DF2": {"core_hours": 169.45}, "optB88-vdW": {"core_hours": 166.53}, "HSE06-D3(BJ)": {"core_hours": 4.98, "card_hours": 0.04}, "ωB97M-V": {"core_hours": 15.72, "card_hours": 0.08}, "searches, and other runs": {"core_hours": 638.88, "card_hours": 0.19}}}